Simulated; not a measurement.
{"material": "amorphous Co₇₃B₁₅Ga₁₂", "nominal_atomic_percent": {"B": 15.0, "Co": 73.0, "Ga": 12.0}, "how_its_cells_were_made": "The learned potential PET-OMat-S 1.0 cooled 4 melts of about 100 atoms (starting temperature 2600 to 2900 K) at 70 to 81 K/ps, with its pressure corrected to DFT's, to 45% of their starting temperature, and then to 300 K in a few ps. VASP, in r²SCAN at one k-point, with collinear spin from a ferromagnetic start, then relaxed each glass's atoms and volume at 0 K. So fast a quench leaves more disorder than a real glass has, and the composition may really crystallise or unmix.", "cell": "Number 2 of 4. One cell's values scatter about the glass's.", "atoms_in_the_cell": {"B": 15, "Co": 73, "Ga": 12}, "structure": {"method": "A learned potential's quench, relaxed in r²SCAN by VASP.", "cubic_cell_side_angstrom": 10.151, "positions_angstrom": {"B": [[10.13, 9.09, 8.03], [5.18, 8.08, 4.12], [2.89, 9.03, 6.56], [8.06, 8.85, 2.66], [5.48, 0.37, 1.18], [3.88, 9.31, 3.64], [6.47, 0.53, 9.74], [6.59, 8.74, 9.13], [9.97, 3.16, 6.87], [6.17, 4.71, 4.51], [8.47, 7.66, 5.49], [8.66, 1.47, 1.69], [9.09, 8.96, 0.61], [8.77, 4.14, 5.98], [3.57, 6.09, 5.75]], "Co": [[9.57, 6.09, 4.97], [1.57, 6.41, 6.15], [4.76, 4.03, 10.05], [0.21, 2.18, 0.64], [3.64, 3.12, 8.21], [9.54, 7.46, 7.14], [5.81, 9.99, 3.11], [9.57, 7.46, 1.94], [0.48, 10.02, 9.81], [3.65, 0.82, 7.52], [7.06, 8.76, 4.65], [1.49, 6.03, 1.25], [1.37, 5.77, 8.91], [3.73, 7.65, 2.29], [3.64, 10.04, 1.64], [0.4, 3.93, 4.92], [8.92, 2.11, 5.5], [2.13, 1.64, 9.44], [8.23, 0.52, 3.71], [2.86, 9.44, 9.45], [6.19, 2.25, 1.07], [7.2, 6.47, 4.14], [5.87, 4.59, 7.84], [0.4, 0.6, 4.55], [9.93, 1.45, 8.24], [7.51, 5.72, 6.38], [4.4, 1.15, 9.76], [3.67, 5.7, 7.89], [8.31, 3.41, 1.72], [4.47, 2.11, 5.84], [1.01, 8.65, 5.72], [9.84, 2.44, 3.17], [9.05, 9.75, 6.2], [7.57, 7.64, 0.3], [9.5, 8.59, 4.04], [6.33, 7.82, 2.38], [10.04, 5.17, 7.21], [4.25, 3.61, 3.75], [8.13, 4.24, 4.1], [3.23, 7.8, 4.87], [6.54, 0.91, 5.43], [1.32, 1.99, 6.34], [3.24, 6.95, 9.93], [10.11, 7.57, 9.65], [6.02, 6.73, 8.67], [1.49, 0.07, 7.51], [4.7, 4.51, 5.88], [2.67, 0.34, 5.24], [8.29, 3.59, 7.95], [1.87, 9.3, 3.36], [2.51, 5.11, 4.22], [6.01, 2.46, 8.65], [5.39, 7.0, 5.99], [1.69, 3.74, 2.3], [4.81, 9.5, 5.69], [2.42, 4.06, 0.06], [9.86, 10.05, 2.09], [0.95, 3.45, 8.51], [7.47, 10.08, 1.18], [8.1, 1.94, 9.86], [1.83, 7.88, 7.97], [5.79, 0.0, 7.96], [6.75, 3.25, 5.99], [7.1, 4.33, 10.02], [3.6, 5.14, 1.92], [5.11, 8.72, 0.21], [3.83, 2.54, 1.56], [8.35, 9.55, 8.91], [4.14, 1.25, 3.64], [4.77, 6.05, 3.85], [10.06, 5.08, 2.78], [2.2, 2.5, 4.24], [6.01, 4.4, 2.36]], "Ga": [[1.64, 8.48, 1.14], [7.1, 8.34, 7.04], [1.74, 1.21, 2.15], [6.62, 2.38, 3.53], [8.31, 6.04, 8.73], [1.27, 7.05, 3.59], [9.84, 4.51, 0.2], [7.71, 1.28, 7.44], [7.93, 5.78, 1.82], [2.35, 4.11, 6.47], [5.42, 6.26, 0.8], [4.33, 8.15, 7.93]]}}, "density": {"method": "The volume that VASP's r²SCAN gave after the learned potential's quench.", "known_error": "Against 31 measured amorphous metals it was 3% high on average, and its root-mean-square error in a change was 9%.", "g_per_cm3": 8.42}}